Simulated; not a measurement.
{"formula": "ScCuGa2", "space_group": "Cmcm", "property": "relaxed structure and formation energy", "method": {"name": "r²SCAN", "program": "dft", "known_error": "On alloys and other crystals with few anions or none in our tests, it missed measured formation enthalpies by 0.05 eV per atom and volumes by 1.5% on average. Its competing phases and elements may have used any of our builds. Put on one zero, their energies agreed within 0.13 meV per atom in nine of ten, but about one magnetic run in fifty ended in another state."}, "notes": ["The hull is built from a list of measured and predicted phases of these elements, in the same method. Most of those were relaxed by a learned potential and then loosely by DFT, which in a few left the potential's cell as it was.", "In our tests the cohesive energies of 22 transition metals missed by 0.4 eV per atom on average, and a compound carries its elements' errors in proportion.", "The states at the Fermi level are averaged over about 0.1 eV.", "A label such as Ga1 counts that element's sites, in the structure's order.", "The formation energy is relative to hcp Sc (ferromagnetic in r²SCAN, unlike the real metal; the moments lower that metal by about 40 meV per Sc atom), fcc Cu and α-Ga."], "values": {"formation_energy_eV_per_atom": -0.472, "energy_above_hull_meV_per_atom": 44, "cohesive_energy_eV_per_atom": 3.87, "band_gap_eV": 0.0, "states_at_fermi_level_per_eV_per_atom": 0.43, "unenhanced_sommerfeld_coefficient_mJ_per_K2_per_mol_of_atoms": 1.02, "density_g_per_cm3": 6.27, "volume_Å3_per_atom": 16.4, "magnetic_order": "none", "dimensions_of_bonding": 3, "is_polar": false, "nearest_neighbours_Å": {"Cu–Ga": 2.35, "Sc–Cu": 2.91}, "neighbours": {"Sc": "4 Cu at 2.91 Å, 8 Ga (4 at 2.96, 2 at 3.06 and 2 at 3.11 Å) and 2 Sc at 3.51 Å [2 more Ga at 3.50 Å]", "Cu": "5 Ga (1 at 2.35 and 4 at 2.48 Å) and 4 Sc at 2.91 Å", "Ga1": "1 Cu at 2.35 Å, 2 Ga at 2.43 Å and 6 Sc (4 at 2.96 and 2 at 3.11 Å)", "Ga2": "4 Cu at 2.48 Å, 4 Ga at 2.71 Å and 2 Sc at 3.06 Å"}, "shortest_distances_of_other_pairs_Å": {"Cu–Cu": 3.51}, "lowest_mixture_of_other_formulas": [{"formula": "Sc2CuGa3", "space_group": "P3m1", "share_of_atoms": 0.643, "formation_energy_eV_per_atom": -0.629, "structure_is_by_analogy": true}, {"formula": "ScCu6Ga6", "space_group": "Immm", "share_of_atoms": 0.309, "formation_energy_eV_per_atom": -0.277, "structure_is_from": "Alexandria"}, {"formula": "ScGa3", "space_group": "Pm-3m", "share_of_atoms": 0.048, "formation_energy_eV_per_atom": -0.513, "structure_is_from": "the Materials Project"}], "energy_above_that_mixture_meV_per_atom": 42}, "structure": {"cell": {"a": 3.509, "b": 18.348, "c": 4.076}, "sites": [["Sc", "4c", 0, 0.104, 0.25], ["Cu", "4c", 0, 0.336, 0.25], ["Ga", "4c", 0, 0.4638, 0.25], ["Ga", "4c", 0, 0.7407, 0.25]], "relaxed_in": "r²SCAN", "before_relaxation": {"source": "a calculated one from the Alexandria database", "space_group": "Cmcm", "cell": {"a": 3.293, "b": 18.884, "c": 4.292}, "sites": [["Sc", "4c", 0, 0.1003, 0.25], ["Cu", "4c", 0, 0.3371, 0.25], ["Ga", "4c", 0, 0.4646, 0.25], ["Ga", "4c", 0, 0.7332, 0.25]]}}, "notes_on_the_results": {"notes": ["DFT reaches this structure both by itself and after a learned potential has taken the relaxation's first steps. No distortion of lower symmetry was looked for, except any that an order of spins or orbitals brings, so the crystal may be unstable against one.", "The crystal lies 44 meV per atom above another structure of this formula, one from Alexandria in space group Cmcm too but with its atoms arranged differently. That structure has a formation energy of −0.516 eV per atom and 15.9 Å³ per atom, and is listed with 8 atoms in its primitive cell. On its own mesh of k-points, that structure's gap is zero in r²SCAN.", "No lower state came from starting with parallel or opposed spins."]}, "run_times": {"relaxation_and_ground_state": ["The learned potential PET-MAD, first guess at the structure, which DFT may not use (8 atoms): 19 s on 4 vCPUs (Intel Xeon).", "r²SCAN single point, 8 runs (8 atoms): from 12 s (240 k-points, light settings) to 33 s (240 k-points, spin-polarised, light settings) on 4 vCPUs (Intel Xeon), summing to 2.9 min.", "r²SCAN single point, 4 runs (16 atoms, 120 k-points, spin-polarised, light settings): 14 to 32 s each on 16 vCPUs (Intel Xeon), summing to 89 s.", "r²SCAN relaxation (8 atoms, 384 k-points, 9 steps): 26 s on 16 vCPUs (Intel Xeon).", "r²SCAN relaxation (8 atoms, 189 k-points, 6 steps): 29 s on 4 vCPUs (Intel Xeon).", "r²SCAN single point with band energies (8 atoms, 384 k-points, bands at 292 k-points): 11 s on 16 vCPUs (Intel Xeon).", "Together these used 48 vCPU-minutes."]}}